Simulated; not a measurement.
{"formula": "TiF3", "space_group": "C2/c", "property": "electric field gradients and quadrupole couplings", "method": {"name": "r²SCAN+U (U = 1.4 eV on Ti)", "program": "dft", "known_error": "In our tests on 74 crystals, none a known magnet or with a U, 83 quadrupole couplings lay typically 10% from the measured ones, but small ones can be far off, and in four salts with nearly degenerate d orbitals Fe's Mössbauer splittings were mostly 1.6 to 3 times too large."}, "notes": ["The gradients are for atoms at rest. Vzz is the tensor's principal value of largest size. A coupling is the size of eQVzz/h, for the isotope's tabulated quadrupole moment Q (Stone, IAEA, INDC(NDS)-0833, 2021). A site's number counts its element's sites in the structure's order.", "The gradients are those of the magnetic state, whose order, uneven filling of the orbitals or slight distortion can give a site a gradient or an asymmetry that the structure's symmetry forbids. Where it makes a site's atoms differ, the largest is given. An NQR line leaves out the hyperfine field of that order, which would split it.", "The remaining notes are on the crystal's structure and ground state.", "In our tests on five chlorides and bromides, the gap in r²SCAN with a U was up to 1.5 eV too narrow. We have tested no fluoride, whose gap may be several eV too narrow.", "r²SCAN+U can choose the wrong magnetic order, or give one to a crystal that really has none.", "A U can give moments to a compound with one d electron that really has none, as it does the metal SrVO₃, and VO₂, whose ions really pair.", "With a U, an order of the d orbitals can distort a crystal far more than it really does."], "caution": "The crystal's structure or ground state is in some doubt; see the notes after the results.", "values": {"sites": {"Ti": {"Vzz_1e21_V_per_m2": 7.28, "asymmetry": 0.39, "isotope": "49Ti", "quadrupole_coupling_size_MHz": 43.5, "highest_NQR_line_MHz": 9.17}, "F1": {"Vzz_1e21_V_per_m2": 8.11, "asymmetry": 0.03}, "F2": {"Vzz_1e21_V_per_m2": 7.7, "asymmetry": 0.19}}}, "structure": {"cell": {"a": 8.956, "b": 5.312, "c": 5.487, "beta": 122.1}, "sites": [["Ti", "4c", 0.25, 0.25, 0], ["F", "4e", 0, 0.6458, 0.25], ["F", "8f", 0.2007, 0.051, 0.2444]], "relaxed_in": "r²SCAN+U (U = 1.4 eV on Ti)", "starting_structure": "a measured one from the Crystallography Open Database"}, "ground_state": {"method": "r²SCAN+U", "program": "dft", "energy_above_hull_meV_per_atom": 0, "magnetic_order": "ferromagnetic"}, "notes_on_the_results": {"notes": ["The remaining notes are on the crystal's structure and ground state.", "The crystal's relaxation began in space group R-3c with 8 atoms in the primitive cell, and didn't keep that symmetry.", "The electrons with a U may settle in several states, and this is the lowest that a search found in this cell."]}, "run_times": {"this_property": ["r²SCAN+U single point with electric field gradients (8 atoms, 392 k-points, spin-polarised): 36 s on 16 vCPUs (Intel Xeon)."]}}